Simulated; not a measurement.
{"formula": "C13H16O3Si", "space_group": "Cc", "property": "refractive index and optical absorption", "method": {"name": "r²SCAN+rVV10 by independent particles, moved to HSE06's gap, without excitons, local fields, phonons or spin–orbit coupling", "program": "dft", "known_error": "In our tests on three crystals of molecules or rare-gas atoms the refractive index was 6 to 9% too high, partly because their relaxed cells are denser than the measured ones."}, "notes": ["Local fields, which are strong in a molecule or a molecular ion, would lower the index most along its bonds, and can halve the birefringence, though they hardly changed a carbonate's.", "The onsets rest on HSE06's gap, which is too narrow in such crystals, and leave out excitons, which lower a real edge and so take back much of that error, or reverse it. In our two tests, that gap lay 0.3 and 0.4 eV above the measured edge of absorption.", "The remaining notes are on the crystal's structure and ground state.", "In a crystal of molecules, the gap in r²SCAN+rVV10 was typically 35 to 45% narrower than by G₀W₀ in our tests."], "values": {"refractive_index_at_long_wavelengths": 1.73, "electronic_permittivity": 3.0, "refractive_index_at_589_nm": 1.79, "refractive_index_at_589_nm_by_polarisation": {"at 3° from c": 1.63, "along b": 1.8, "nearly perpendicular to the bc plane": 1.91}, "birefringence_at_long_wavelengths": 0.231, "birefringence_at_589_nm": 0.288, "abbe_number": 16, "onset_of_direct_absorption_at_1_per_μm_eV": 3.91, "onset_above_band_gap_eV": 0.01, "onset_of_direct_absorption_at_10_per_μm_eV": 3.91, "direct_absorption_at_589_nm_per_μm": 0, "efficiency_of_an_ideal_solar_cell_0.5_μm_thick_by_direct_absorption_percent": 0.1}, "structure": {"cell": {"a": 17.086, "b": 7.327, "c": 12.512, "beta": 129.01}, "sites": [["H", "4a", 0, 0.0101, 0], ["H", "4a", -0.0036, 0.2968, 0.4957], ["H", "4a", 0.0244, 0.302, 0.3827], ["H", "4a", 0.1482, 0.2262, 0.335], ["H", "4a", 0.1772, 0.4433, 0.3054], ["H", "4a", 0.179, 0.0632, 0.7066], ["H", "4a", 0.2025, 0.2442, 0.2532], ["H", "4a", 0.2925, 0.3254, 0.976], ["H", "4a", 0.324, 0.2099, 0.1227], ["H", "4a", 0.3657, 0.0023, 0.4985], ["H", "4a", 0.3979, 0.3931, 0.7642], ["H", "4a", 0.3826, 0.3971, 0.435], ["H", "4a", 0.4148, 0.0971, 0.6589], ["H", "4a", 0.4646, 0.482, 0.6064], ["H", "4a", 0.452, 0.0952, 0.3587], ["H", "4a", 0.4708, 0.1006, 0.1518], ["Si", "4a", 0.0195, 0.3214, 0.0916], ["C", "4a", 0.0262, 0.4302, 0.958], ["C", "4a", 0.0448, 0.3612, 0.4778], ["C", "4a", 0.0993, 0.1663, 0.8997], ["C", "4a", 0.1056, 0.3398, 0.9615], ["C", "4a", 0.1487, 0.3072, 0.262], ["C", "4a", 0.1534, 0.3186, 0.5899], ["C", "4a", 0.2014, 0.4014, 0.0347], ["C", "4a", 0.2024, 0.1798, 0.6806], ["C", "4a", 0.2307, 0.4325, 0.6107], ["C", "4a", 0.2617, 0.2689, 1.0236], ["C", "4a", 0.3208, 0.3537, 0.7124], ["C", "4a", 0.4356, 0.0301, 0.6019], ["C", "4a", 0.4614, 0.4091, 0.5274], ["O", "4a", 0.0281, 0.0643, 0.8259], ["O", "4a", 0.1919, 0.1261, 0.9369], ["O", "4a", 0.305, 0.1996, 0.7565]], "relaxed_in": "r²SCAN+rVV10", "starting_structure": "a measured one from the Crystallography Open Database"}, "ground_state": {"method": "r²SCAN+rVV10", "program": "dft", "energy_above_hull_meV_per_atom": 284, "magnetic_order": "none"}, "notes_on_the_results": {"notes": ["Every transition is moved up by 0.77 eV, which makes the least direct gap 3.91 eV, as in HSE06. That is also its band gap, to within 0.02 eV.", "The transition across r²SCAN+rVV10's least direct gap, at Γ, is allowed: its Kane energy 2|p|²/m is 1.49 eV, as a mean over polarisations. That is summed over the 2 transitions within about 0.03 eV of the lowest. Another strong transition lies only 0.10 eV higher, and isn't counted.", "The polarisations' onsets lie close together: their spread, from where one reaches 1 per μm to where all do, is 0.06 eV.", "Up to 11 eV, the mean ε₂, smoothed by 0.1 eV, has peaks of 6.8 at 4.0 eV, 3.2 at 6.1 eV, 1.2 at 7.7 eV and 2.0 at 8.9 eV.", "The remaining notes are on the crystal's structure and ground state.", "Its volume ends 6% smaller than in the measured structure from which it began. The calculation leaves out thermal and zero-point expansion."]}, "run_times": {"this_property": ["HSE06 single point with band energies (66 atoms, 12 k-points, bands at 5 k-points): 63 s on 16 vCPUs (AMD EPYC).", "r²SCAN+rVV10 single point with independent-particle optics (66 atoms, 36 k-points, 242 bands, k·p interpolation between the k-points): 51 s on 16 vCPUs (AMD EPYC).", "r²SCAN+rVV10 single point with independent-particle optics (66 atoms, 36 k-points, 1 k-point for the optics, 91 empty bands): 27 s on 16 vCPUs (AMD EPYC).", "Together these used 38 vCPU-minutes."]}}